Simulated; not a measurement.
{"material": "amorphous Ge₄₂S₅₈", "family": "infrared chalcogenide glasses", "design": {"base": "Ge", "second": "S", "second_percent": 58, "third": null, "third_percent": 0, "fourth": null, "fourth_percent": 0}, "nominal_atomic_percent": {"Ge": 42.0, "S": 58.0}, "method": "A learned potential (a NEP) cooled 6 melts of about 100 atoms (starting temperature 1200 K) at 0.7 K/ps, under 0.3 GPa, and another, PET-MAD, annealed them. r²SCAN+rVV10 then relaxed each glass's atoms and volume at 0 K. The melts were cooled under a load, which was chosen to bring six trial glasses near their measured densities. So fast a quench leaves more disorder than a real glass has, and the composition may really crystallise or unmix. VASP then calculated the cells in r²SCAN+rVV10 at one k-point, without spin. A cell counts as relaxed if no force is over 0.15 eV/Å. A learned potential proposes how the ions follow a strain or a field, and directions in which it slides are pinned. That can leave one cell's modulus a fifth too high. The moduli are Voigt's averages, an upper bound. Neighbours are counted within 0.4 Å of the sum of their covalent radii but not across four-membered rings, and their means are over the atoms. The mean bond length averages each kind of bond's median. The formation energy is from the elements' crystals and molecules, whose runs had their own cutoff and k-meshes, with no correction. The electrons' responses are plain r²SCAN's. The spectrum is of independent electrons on a finer mesh, with the empty bands raised by HSE06's shift. Tauc's line is fitted where α is 100,000 to 400,000 per cm. The index is at 1550 nm, from that spectrum alone. The index leaves out the defects' absorption, below the Tauc gap or under 0.25 eV in r²SCAN. A nearly gapless cell's index can be a fifth from the others'.", "check_against_measurements": {"summary": "Against measurements on chalcogenide films and glasses, this method's mean error, and its root-mean-square error in a change, were: density 3% low and 4% (32 cases, and 1 with no value); Young's modulus 14% low and 20% (32 cases); index 7% high and 11% (18 cases); dielectric constant κ 4% high and 24% (8 cases, and 2 with no value); Tauc gap 22% low and 29% (27 cases). Over amorphous materials of all sorts, they were 1% high and 2% for 50 bond lengths, and 1% high and 13% for 53 coordination numbers. Between like materials the Tauc gap did no better than predicting no change. There were too few cases to judge dielectric constant κ. No formation energy or thermal conductivity was compared.", "properties": {"density": {"bar": "met", "least_change_taken_as_resolved": "10%"}, "Young's modulus": {"bar": "missed, with an error in a change of 20%, against a bar of 13% and 44% for predicting no change", "least_change_taken_as_resolved": "22%"}, "refractive index": {"bar": "missed, with an error in a change of 11%, against a bar of 3.5% and 22% for predicting no change", "least_change_taken_as_resolved": "13%"}, "mean bond length": {"bar": "missed, with an error in a change of 2.7% among films, against a bar of 2% and 22% for predicting no change", "least_change_taken_as_resolved": "4%"}, "mean coordination number": {"bar": "missed, with an error in a change of 13% (15% among films), against a bar of 10% and 69% for predicting no change", "least_change_taken_as_resolved": "17%"}}, "failed": {"Tauc gap, between like materials": "an error in a change of 29%, against a bar of 9% and 24% for predicting no change"}}, "remarks": ["Tauc's line is fitted to the cells' mean r²SCAN spectrum of independent electrons, raised by that much, where α is 100,000 to 400,000 cm⁻¹."], "density_g_per_cm3": {"mean": 3.242, "standard_error": 0.024, "cells": 6}, "youngs_modulus_gpa": {"mean": 25.781, "standard_error": 1.566, "cells": 6}, "refractive_index": {"mean": 2.508, "standard_error": 0.012, "cells": 4}, "static_dielectric_constant": {"mean": 11.414, "standard_error": 0.355, "cells": 4}, "tauc_gap_ev": {"mean": 1.67, "standard_error": 0.04, "cells": 4}, "mean_coordination": {"mean": 2.8, "standard_error": 0.009, "cells": 6}, "mean_bond_length_angstrom": {"mean": 2.288, "standard_error": 0.001, "cells": 6}, "formation_energy_ev_per_atom": {"mean": -0.231, "standard_error": 0.002, "cells": 6}, "reuss_lower_bound_on_youngs_modulus_gpa": 22.91, "neighbours": {"Ge": {"Ge": {"number": 0.627, "median_distance_angstrom": 2.548}, "S": {"number": 3.02, "median_distance_angstrom": 2.261}}, "S": {"Ge": {"number": 2.187, "median_distance_angstrom": 2.261}}}, "spectrum": {"note": "Near and below the gap it includes the defect states that so fast a quench leaves.", "photon_energy_ev": [0.7, 1.2, 1.7, 2.2, 2.7, 3.2, 3.7, 4.2, 4.7], "epsilon_2": [0.0, 0.052, 0.369, 1.394, 2.214, 3.447, 4.497, 5.797, 6.742]}, "notes_on_the_results": {"remarks": ["HSE06's highest filled and lowest empty levels at Γ, which may be a defect's, lie 1.53, 1.54, 1.86, 1.19 eV apart in the cells. It puts the six levels on each side of the gap 0.52 eV further apart, on average, than r²SCAN does.", "The cells' own indices are 2.511, 2.507, 2.477, 2.534, and those cells' mean density is 3.207 g/cm³."]}, "run_times": ["melt and quench on a learned NEP in LAMMPS, and an anneal on PET-MAD-S 1.6, 6 runs (100 atoms): 1,227 to 1,414 s each on 4 vCPUs (AMD EPYC).", "r²SCAN+rVV10 relaxation in VASP, 6 runs (100 atoms): 282 to 1,413 s each on 16 vCPUs (AMD EPYC).", "r²SCAN response to a field in VASP, 4 runs (100 atoms): 868 to 2,356 s each on 16 vCPUs (AMD EPYC, Intel Xeon).", "r²SCAN+rVV10 force constants in VASP, 4 runs (100 atoms): 428 to 745 s each on 16 vCPUs (AMD EPYC).", "r²SCAN+rVV10 elastic constants in VASP, 6 runs (100 atoms): 608 to 1,185 s each on 16 vCPUs (AMD EPYC).", "HSE06 levels in VASP, 4 runs (100 atoms): 107 to 184 s each on 16 vCPUs (AMD EPYC).", "r²SCAN optical spectrum in VASP, 4 runs (100 atoms): 365 to 634 s each on 16 vCPUs (AMD EPYC, Intel Xeon)."]}